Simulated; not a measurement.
{"material": "amorphous Si₁₀Te₉₀", "nominal_atomic_percent": {"Si": 10.0, "Te": 90.0}, "how_its_cells_were_made": "A learned potential (a NEP) cooled 6 melts of about 100 atoms (starting temperature 1200 K) at 0.7 K/ps, under 0.3 GPa, and another, PET-MAD, annealed them. VASP, in r²SCAN+rVV10 without spin, then relaxed each glass's atoms and volume at 0 K. The melts were cooled under a load, which was chosen to bring six trial glasses near their measured densities. So fast a quench leaves more disorder than a real glass has, and the composition may really crystallise or unmix.", "cell": "Number 3 of 6. One cell's values scatter about the glass's.", "atoms_in_the_cell": {"Si": 10, "Te": 90}, "structure": {"method": "A learned potential's quench, last relaxed in r²SCAN+rVV10 by our DFT code.", "cubic_cell_side_angstrom": 15.409, "positions_angstrom": {"Si": [[3.63, 3.45, 13.18], [4.22, 11.55, 14.11], [8.62, 2.83, 7.05], [3.08, 12.83, 0.25], [13.24, 10.02, 4.73], [7.2, 9.57, 9.65], [7.35, 5.04, 5.06], [5.59, 10.49, 6.38], [4.07, 11.08, 8.11], [4.65, 14.08, 5.78]], "Te": [[12.46, 14.62, 4.19], [14.55, 11.37, 6.37], [1.08, 0.17, 5.03], [14.13, 11.3, 10.1], [9.73, 4.41, 0.71], [0.48, 5.6, 13.15], [14.2, 2.2, 1.38], [2.58, 8.94, 11.53], [9.12, 10.52, 11.03], [12.18, 13.51, 15.24], [9.94, 7.32, 12.57], [10.91, 9.34, 5.4], [9.68, 0.57, 1.1], [7.02, 4.75, 7.6], [12.15, 4.44, 4.42], [7.69, 2.67, 13.35], [8.25, 7.08, 4.0], [8.56, 13.23, 10.56], [6.37, 7.41, 10.65], [10.98, 5.67, 6.64], [5.94, 13.34, 14.02], [14.11, 11.87, 13.97], [13.03, 11.6, 2.78], [2.15, 9.44, 8.25], [13.55, 9.06, 14.7], [2.92, 2.19, 4.49], [2.07, 5.29, 1.67], [7.88, 0.47, 7.59], [14.16, 15.0, 8.53], [13.85, 1.83, 10.27], [15.13, 5.84, 0.47], [15.3, 14.7, 13.32], [15.01, 2.32, 6.63], [8.73, 2.96, 4.53], [7.22, 6.12, 1.12], [14.13, 8.13, 7.86], [14.57, 8.05, 3.87], [12.39, 12.75, 11.66], [11.01, 14.03, 9.4], [10.2, 13.5, 5.25], [3.03, 13.52, 3.93], [4.15, 3.73, 10.72], [3.79, 5.93, 13.65], [6.66, 12.57, 5.46], [1.89, 9.35, 1.37], [1.05, 12.02, 1.5], [8.7, 6.03, 10.25], [4.52, 9.45, 2.15], [4.78, 13.99, 1.69], [4.93, 4.84, 4.3], [12.34, 3.74, 12.39], [1.37, 2.62, 13.9], [3.19, 13.44, 7.75], [2.15, 3.85, 7.26], [9.74, 12.29, 14.48], [5.38, 1.09, 5.8], [6.58, 5.82, 13.7], [8.9, 12.74, 1.66], [8.84, 0.15, 13.9], [14.06, 5.45, 8.71], [5.05, 9.17, 14.33], [12.08, 9.1, 9.46], [5.72, 3.87, 1.84], [1.21, 5.02, 9.72], [7.55, 1.38, 10.39], [7.92, 10.12, 2.21], [2.75, 14.5, 13.67], [10.97, 11.59, 7.12], [14.84, 4.65, 5.03], [10.75, 3.45, 8.3], [2.21, 2.5, 1.36], [12.08, 7.19, 2.9], [5.33, 15.31, 10.98], [11.76, 2.23, 15.41], [3.52, 1.36, 9.46], [11.17, 6.53, 15.13], [2.36, 11.65, 12.37], [12.23, 6.26, 10.98], [0.51, 13.69, 10.33], [11.64, 9.72, 1.28], [7.77, 9.4, 14.99], [4.43, 8.77, 4.9], [15.36, 8.22, 12.07], [7.47, 9.0, 7.19], [5.23, 1.96, 14.44], [1.54, 10.07, 5.5], [14.95, 14.98, 0.83], [5.36, 11.15, 10.28], [11.25, 1.33, 11.07], [12.28, 1.23, 6.12]]}}, "density": {"method": "The volume that VASP's r²SCAN+rVV10 gave after the learned potential's quench.", "known_error": "It was about 4% under the measured density in 32 chalcogenide glasses and films.", "g_per_cm3": 5.34}, "thermal_conductivity": {"method": "Calculated by the harmonic theory of Allen and Feldman, in r²SCAN+rVV10 without spin, by our plane-wave PAW DFT code. That relaxed the cell's atoms again at its volume, to 0.003 eV/Å, and found its force constants by perturbation theory, at 300 eV and Γ. They were interpolated to 4×4×4 wavevectors. The long-ranged forces of the Born charges are left out in this cell, and the levels there are smeared by 0.05 eV. A mode's diffusivity sums its couplings to the others by the heat flux, and we gave that sum's delta function a Gaussian's standard deviation of 0.27 meV, which is four spacings of the lower half of the modes. The modes have Bose–Einstein statistics, and the structure is frozen at every temperature. Anharmonicity, the long free paths of sound waves, any electrons' heat and a film's interfaces are left out.", "known_error": "It usually reads low, and it failed its check on changes. For about 35 chalcogenide glasses and films at room temperature, it gave a median of about 0.75 of the measured value, and 0.6 to 1.15 for eight in ten. Most bulk selenides read about 0.7, as did Ge₂Sb₂Te₅, the best-measured film, while one laboratory's films and two Te-rich glasses mostly read high. It followed the changes among bulk Ge–Ga–Se glasses, but among like tellurides it did worse than assuming none. Other temperatures are unchecked, and many such glasses soften or crystallise below 600 K.", "cautions": ["Some of these results are doubtful; see the notes after them."], "at_300_k_w_per_m_k": 0.131, "along_x_y_and_z_at_300_k_w_per_m_k": [0.124, 0.127, 0.142], "by_temperature_w_per_m_k": {"100 K": 0.125, "150 K": 0.128, "200 K": 0.13, "250 K": 0.13, "300 K": 0.131, "400 K": 0.131, "500 K": 0.131, "600 K": 0.132}, "notes_on_the_results": {"cautions": ["In this cell, some interpolated modes away from Γ are imaginary, and are left out.", "Its response to a field was very uneven, or off by over 10% by the program's estimate, so it was run again without the field."]}}, "run_times": ["r²SCAN+rVV10 relaxation, perturbation theory with a field and Allen–Feldman sums in our DFT code (100 atoms): 3,395 s on 16 vCPUs (AMD EPYC).", "r²SCAN+rVV10 relaxation, perturbation theory and Allen–Feldman sums in our DFT code (100 atoms): 3,021 s on 16 vCPUs (AMD EPYC)."]}